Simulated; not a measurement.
{"formula": "Y2Cu4P5", "space_group": "I4/mmm", "property": "relaxed structure and formation energy", "method": {"name": "r²SCAN", "program": "dft", "known_error": "On compounds other than oxides and halides in our tests, it missed measured formation enthalpies by 0.06 eV per atom and volumes by 1.6% on average. Its competing phases and elements may have used any of our builds. Put on one zero, their energies agreed within 0.13 meV per atom in nine of ten, but about one magnetic run in fifty ended in another state."}, "notes": ["A learned potential took the relaxation's first steps, and DFT finished it. No distortion of lower symmetry was looked for, except any that an order of spins or orbitals brings, so the crystal may be unstable against one.", "The hull is built from a list of measured and predicted phases of these elements, in the same method. Most of those were relaxed by a learned potential and then loosely by DFT, which in a few left the potential's cell as it was.", "In our tests the cohesive energies of 22 transition metals missed by 0.4 eV per atom on average, and a compound carries its elements' errors in proportion.", "The states at the Fermi level are averaged over about 0.1 eV.", "A label such as P1 counts that element's sites, in the structure's order.", "The formation energy is relative to hcp Y (ferromagnetic in r²SCAN, unlike the real metal; the moments lower that metal by about 40 meV per Y atom), fcc Cu and black P (measured enthalpies usually start from red P or else from white P, which lies higher).", "Our list of phases has no other structure of this formula, so none was compared."], "structure": {"cell": {"a": 3.766, "c": 24.821}, "sites": [["Y", "4e", 0, 0, 0.1602], ["Cu", "8g", 0, 0.5, 0.0555], ["P", "2a", 0, 0, 0], ["P", "4d", 0, 0.5, 0.25], ["P", "4e", 0, 0, 0.3862]], "relaxed_in": "r²SCAN", "before_relaxation": {"source": "a calculated one, made by putting other elements into a structure from the Materials Project or the Crystallography Open Database and relaxing it with the learned potential PET-OMat", "space_group": "I4/mmm", "cell": {"a": 3.766, "c": 24.861}, "sites": [["Y", "4e", 0, 0, 0.1596], ["Cu", "8g", 0, 0.5, 0.0568], ["P", "2a", 0, 0, 0], ["P", "4d", 0, 0.5, 0.25], ["P", "4e", 0, 0, 0.384]]}}, "values": {"formation_energy_eV_per_atom": -0.736, "energy_above_hull_meV_per_atom": 42, "cohesive_energy_eV_per_atom": 4.44, "band_gap_eV": 0.0, "states_at_fermi_level_per_eV_per_atom": 0.25, "unenhanced_sommerfeld_coefficient_mJ_per_K2_per_mol_of_atoms": 0.59, "density_g_per_cm3": 5.54, "volume_Å3_per_atom": 16.0, "magnetic_order": "none", "dimensions_of_bonding": 3, "is_polar": false, "nearest_neighbours_Å": {"Cu–P": 2.33, "P–P": 2.66, "Y–P": 2.9}, "neighbours": {"Y": "8 P (4 at 2.90 and 4 at 2.92 Å) and 4 Cu at 3.21 Å", "Cu": "4 P (2 at 2.33 and 2 at 2.37 Å), 5 Cu (4 at 2.66 and 1 at 2.76 Å) and 2 Y at 3.21 Å [CuP₄ tetrahedron, angles 105 to 111°]", "P1": "8 Cu at 2.33 Å", "P2": "4 P at 2.66 Å and 4 Y at 2.92 Å", "P3": "4 Cu at 2.37 Å and 4 Y at 2.90 Å"}, "shortest_distances_of_other_pairs_Å": {"Y–Y": 3.77}, "lowest_mixture_of_other_formulas": [{"formula": "YCu2P2", "space_group": "P-3m1", "share_of_atoms": 0.758, "formation_energy_eV_per_atom": -0.837, "structure_is_from": "Alexandria"}, {"formula": "CuP2", "space_group": "P2_1/c", "share_of_atoms": 0.182, "formation_energy_eV_per_atom": -0.169, "structure_is_from": "the Materials Project"}, {"formula": "YP", "space_group": "Fm-3m", "share_of_atoms": 0.061, "formation_energy_eV_per_atom": -1.872, "structure_is_from": "the Materials Project"}], "energy_above_that_mixture_meV_per_atom": 42}, "notes_on_the_results": {"notes": ["Through its 8 P, Y shares faces with 4 Y, edges with 4 Y and 4 Cu, and corners with 4 Y and 8 Cu. Through its 4 P, Cu shares edges with 2 Y and 5 Cu, and corners with 4 Y and 10 Cu (Cu–P–Cu 105 to 180°).", "No lower state came from starting with parallel spins."]}, "run_times": {"relaxation_and_ground_state": ["r²SCAN single point, 5 runs (11 atoms): from 8 s (200 k-points, light settings) to 17 s (484 k-points) on 4 vCPUs (AMD EPYC), summing to 58 s.", "r²SCAN relaxation, 2 runs (11 atoms): 7 s (200 k-points, 5 steps) and 10 s (484 k-points, 4 steps) on 16 vCPUs (AMD EPYC).", "r²SCAN single point with band energies (11 atoms, 256 k-points, bands at 152 k-points): 11 s on 16 vCPUs (AMD EPYC).", "Together these used 11 vCPU-minutes."]}}